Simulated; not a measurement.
{"formula": "N", "space_group": "P4_2/mnm", "property": "Bader charges", "method": {"name": "r²SCAN+rVV10, with Bader's analysis of the density", "program": "our DFT code", "known_error": "In our tests on over 100 crystals, our DFT code's and VASP's mean charges of an element differed by 0.01 e in the median, and by about 0.3 e at most, in perchlorates, where our DFT code's match a calculation with all the electrons."}, "notes": ["A Bader charge is not an oxidation state: in a salt it's usually smaller, and in an alloy it also counts how the atoms share the space.", "Our own script averages the atoms' charges, and gives any maximum of the density on a bond between two like atoms of a non-metal or metalloid to those atoms.", "The remaining notes are on the crystal's structure and ground state.", "In a crystal of molecules, the gap in r²SCAN+rVV10 was typically 35 to 45% narrower than by G₀W₀ in our tests."], "structure": {"cell": {"a": 3.963, "c": 5.13}, "sites": [["N", "4f", 0.0975, 0.0975, 0]], "relaxed_in": "r²SCAN+rVV10", "starting_structure": "a calculated one from the Materials Project"}, "values": {"mean_charges_e": {"N": 0.0}, "mean_basin_volumes_Å3": {"N": 19.1}}, "ground_state": {"method": "r²SCAN+rVV10", "program": "our DFT code", "energy_above_hull_meV_per_atom": 0, "magnetic_order": "none"}, "notes_on_the_results": {"notes": ["The basins leave out 5% of the cell, where the density is under 0.001 electrons per bohr³."]}, "run_times": {"this_property": ["Our DFT code, r²SCAN+rVV10 single point with Bader charges (4 atoms, 490 k-points): 3 s on 4 vCPUs (AMD EPYC)."]}}